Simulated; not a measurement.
{"formula": "ZnIn2Se2S2", "space_group": "P1", "property": "point defect", "of": {"defect": "Se on S's site", "site": ["S", "1a", 0.3499, 0.3689, 0.2528]}, "method": {"name": "r²SCAN+rVV10 supercell at one k-point, searched from several starting structures in PBEsol, corrected for its size, and set against HSE06's band edges", "program": "VASP 6.6.1, with our DFT code for the band edges and the permittivity, and pydefect 0.10.1 for the correction"}, "notes": ["Charges from +2 to −2 were calculated, in a supercell of 49 atoms whose images lie 10.5 Å apart. There, at one mean-value k-point, away from Γ, VASP relaxed 19 defect structures with PBEsol, and then, with r²SCAN+rVV10, the best at each charge that the defect held. A relaxation stops, often at its first step in the second functional, once it is predicted to gain under 4 meV more in the first or 8 meV in the second, and that gain is counted. One that runs out of steps may have up to 50 meV left. The size correction (after Kumagai and Oba) uses a static permittivity of 9.3 to 10.2 by axis. Of two sites it is on the one that is lowest at a charge of 0, by 0.00 eV in PBEsol. Its other charges were started only there, and on another site its levels may differ.", "An electron that might trap itself beside it wasn't sought. Only the nearest neighbours are listed, so longer bonds may be left out.", "The remaining notes are on the crystal's structure and ground state.", "The gap in r²SCAN+rVV10 is typically 20 to 30% too narrow, by our tests."], "caution": "Some of these results are doubtful; see the notes after them.", "values": {"host_band_gap_eV": 2.18, "stable_charges": [0], "transition_levels": [], "formation_energy_with_fermi_level_at_valence_band_top_eV": {"0": -0.05}, "formation_energy_with_fermi_level_in_mid_gap_eV": -0.05, "growth_for_these_energies": {"favours_the_defect": "most", "chemical_potentials_from_elements_at_0_K_eV": {"Se": 0.0, "S": -0.18}, "in_equilibrium_with": ["the phases into which the crystal would decompose, in its place", "solid ZnIn₂S₄ from the Materials Project", "solid ZnIn₂Se₄ from the Materials Project"]}}, "structure": {"cell": {"a": 5.554, "b": 5.603, "c": 6.878, "alpha": 113.34, "beta": 113.83, "gamma": 89.97}, "sites": [["Zn", "1a", 0, 0, 0], ["In", "1a", 0.5019, 0.4864, 0.0034], ["In", "1a", 0.7421, 0.2404, 0.5018], ["Se", "1a", 0.1322, 0.6447, 0.7328], ["Se", "1a", 0.9236, 0.8591, 0.2698], ["S", "1a", 0.3499, 0.3689, 0.2528], ["S", "1a", 0.6189, 0.0925, 0.7507]], "relaxed_in": "r²SCAN+rVV10", "starting_structure": "a calculated one from the Open Quantum Materials Database"}, "ground_state": {"method": "r²SCAN+rVV10", "program": "our DFT code", "energy_above_hull_meV_per_atom": 18, "magnetic_order": "none"}, "notes_on_the_results": {"notes": ["Aligned by the mean electrostatic potential, HSE06's valence-band top lies 0.31 eV below r²SCAN+rVV10's, and its conduction-band bottom 0.21 eV above r²SCAN+rVV10's, whose gap is 1.67 eV with the supercell's settings. Unless it is said below, a deep level stays put while those edges move, so its depth changes by that edge's shift.", "The defect is neutral at every Fermi level, with no level in the gap.", "At a charge of 0, it has 1 Zn at 2.46 Å and 2 In at 2.58 Å, where S had 1 Zn at 2.34 Å and 2 In at 2.48 Å.", "These energies put the crystal 18 meV per atom above its competing phases of other formulas, which is within the functional's error, so it is taken as level with them, which narrows the chemical potentials' range or fixes them.", "With the Fermi level at the valence-band top, the formation energy is 1.01 eV at a charge of +2 and 5.73 eV at −2. By these runs those charges are never stable, and in a larger cell the defect may not keep them.", "When neutral it costs about nothing, so it mixes freely with the host."], "on_the_method": {"known_error": "This sort of defect wasn't checked systematically, but donors' levels deeper than 0.1 eV were 0.4 eV from measured ones on average, and anion vacancies' 0.6 eV; formation energies were 0.5 eV off for Schottky and Frenkel pairs, nearly all in halides, and a like calculation of neutral oxygen vacancies was 0.8 eV off."}}, "run_times": {"this_property": ["Our DFT code, r²SCAN single point (7 atoms, 4×4×4 k-mesh): 13 s on 4 vCPUs (AMD EPYC).", "Our DFT code, r²SCAN single point (7 atoms, 294 k-points): 16 s on 16 vCPUs (AMD EPYC).", "Our DFT code, r²SCAN single point with band energies (7 atoms, 4×4×4 k-mesh, bands at 202 k-points): 14 s on 16 vCPUs (AMD EPYC).", "Our DFT code, r²SCAN single point with band energies (7 atoms, 4×4×4 k-mesh, bands at 7 k-points): 12 s on 4 vCPUs (AMD EPYC).", "Our DFT code, HSE06 single point (7 atoms, 4×4×4 k-mesh): 50 s on 16 vCPUs (AMD EPYC).", "Our DFT code, r²SCAN single point with band energies (7 atoms, 150 k-points, bands at 4 k-points): 27 s on 4 vCPUs (Intel Xeon).", "Our DFT code, r²SCAN DFPT Γ-point phonons, permittivity and Born charges with their ground state (7 atoms, 96 k-points, 294-point k-mesh for the density and further k-points of its own for the field's response): 85 s on 16 vCPUs (AMD EPYC).", "pydefect, finite-size charge corrections, 21 runs: 2 to 5 s each on 4 vCPUs, summing to 51 s.", "Its runs, timed or not, include those on the perfect crystal, and any on an element, but not those behind its hull of competing phases."]}}